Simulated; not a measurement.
{"material": "amorphous SiO₂/largely crystalline HfO₂ with an oxide layer of 50% Ac and 50% Ce, at 3.6×10¹⁴ cations/cm²", "family": "thinner and thicker dipole layers between amorphous silica and largely crystalline hafnia", "design": {"dopant": "Ce", "codopant": "Ac", "share": 50, "cations": 4}, "added_cations_1e14_per_cm2": {"Ac": 1.81, "Ce": 1.81}, "method": "Learned potentials made this structure. NEP89 quenched the two films, and PET-MAD relaxed them, and then, with every mass set to 25 u, melted the middle of the stack at 5000 K, held it at 3200 K for 4.5 ps, cooled it to 1400 K in 9 ps and then to 100 K, and relaxed it. r²SCAN at 500 eV (PAW, Γ point, dipole correction) then relaxed it for up to 12 steps, towards 0.12 eV/Å. Atoms tagged 0 stayed where the potentials put them, and those tagged 2 moved as one body. The undoped stacks' and crystalline oxides' values were calculated beforehand in the DFT code, with the same PAW files. A threshold shift is the vacuum step of a blank, which is the same stack with a layer of HfO₂, less this stack's. The blank's layer has as many cations as this one. What HSE06 adds to the blank is taken from a blank with eight. No cell was tested for whether bonds still join the silica to the hafnia.", "check_against_measurements": "At this dose the method failed its check. With La, Al and Y, mean shifts from the blank were 0.165 V off, where predicting no shift gives 0.166, though the three came out in the measured order. From the stack with no layer, which wasn't the check's zero, they were 0.05 V off. The measured values were interpolated or scaled from other doses, and the other elements and quantities are unchecked at this one. No measured shift was compared for Ac. No measured shift was compared for Ce.", "limits": "There is no silicon channel, gate metal or fixed charge, and the layer was put at the interface by hand. The potentials have no explicit long-range electrostatics. PET-MAD's energies favour large dipoles more than r²SCAN's do, so it probably exaggerates differences between layers. The slab's free faces can set its gap. The melt's height is fixed by an assumed volume for each oxide, which the added thickness mostly repeats.", "note": "This is one small glass. Its step scatters from glass to glass by 0.6 to 1.2 V, depending on the layer, so only the mean of many is a prediction. A state's shares are as the DFT code divides it among the atoms, and another division would give other shares.", "zero_of_the_shifts": "The blank only adds HfO₂ to HfO₂, which should shift nothing, yet its vacuum step lies 0.21 ± 0.05 V from that of the stack with no layer, for an unknown cause. So the zero of these shifts is unsure by about that much, and those from the blank were mostly more negative than the measured ones.", "threshold_shift_of_all_cells_V": {"mean": -0.385, "standard_error": 0.079, "cells": 124, "mean_from_the_stack_with_no_layer": -0.179}, "r2SCAN": {"vacuum_step_hafnia_less_silica_eV": -1.334, "slab_gap_eV": 1.165, "highest_filled_state_shares": {"O": 0.94, "Si": 0.0, "Hf": 0.04, "Ce": 0.0, "Ac": 0.01}, "lowest_empty_state_shares": {"O": 0.03, "Si": 0.0, "Hf": 0.0, "Ce": 0.97, "Ac": 0.0}, "threshold_shift_V": -0.541, "largest_force_left_eV_per_angstrom": 0.092, "dopants": {"Ac": {"effective_coordination_number": 5.55, "oxygen_bond_angstrom": 2.498, "share_of_its_oxygens_on_Si": 0.18, "share_of_its_oxygens_on_Hf": 0.91}, "Ce": {"effective_coordination_number": 3.77, "oxygen_bond_angstrom": 2.132, "share_of_its_oxygens_on_Si": 1.0, "share_of_its_oxygens_on_Hf": 0.25}}, "Si_O_Si_bridges": 39, "oxygens_on_one_Si": 18, "O_O_bonds": 0}, "structure_from_the_learned_potentials": {"cell_angstrom": [10.5, 10.5, 28.0], "elements": "O Si Si Si O O O Si O O O Si Si O Si O Si Si Si O Si O O Si O O O Si Si O O O O O Si O O Si O O Si O O O O Si O O Si O O O O Si O Si O O O Si Si O O Si O O O O O O O O Hf O O Hf O O O O Hf O O Hf Hf O Hf O O O Hf O Hf O O O O O Hf O Hf O O O Hf O O Hf O O Hf Hf O O Hf O O O O Hf Hf O O O O Hf O Hf O O Hf O O O Hf O O O Hf O Hf O O Hf O O O O O Ce O Ce Ac Ac O", "tags": "11100011111001000110111001011001110001011000001100101011000001110010000121212211121221122211111221212111221211112122221122111122221211222222112111111111111", "positions_angstrom": [[4.411, 2.701, 12.562], [2.453, 7.074, 12.913], [6.375, 7.396, 9.122], [1.159, 3.825, 5.908], [6.919, 7.622, 5.924], [6.469, 1.469, 6.145], [10.337, 4.292, 9.918], [9.309, 2.628, 13.77], [9.347, 2.11, 12.241], [4.017, 9.929, 11.297], [2.426, 0.833, 12.798], [8.874, 3.632, 6.234], [10.361, 4.846, 8.409], [4.347, 3.49, 17.053], [3.841, 4.795, 5.712], [1.033, 4.197, 7.495], [7.846, 0.888, 6.823], [7.089, 1.133, 9.809], [4.666, 9.903, 9.835], [4.77, 3.497, 5.313], [7.241, 6.68, 12.007], [10.056, 0.889, 10.099], [2.292, 8.683, 12.799], [8.081, 8.376, 6.808], [1.217, 0.791, 8.145], [10.125, 1.756, 14.8], [1.856, 8.238, 7.326], [3.841, 2.2, 16.052], [0.602, 10.423, 9.361], [8.982, 2.022, 6.527], [10.392, 9.069, 8.777], [2.108, 6.275, 11.558], [5.488, 8.531, 9.812], [6.218, 7.507, 13.013], [2.26, 1.358, 7.042], [3.602, 4.779, 7.311], [3.718, 9.927, 8.535], [9.288, 0.666, 11.502], [2.317, 4.683, 5.12], [7.762, 0.313, 11.042], [2.929, 2.352, 13.15], [7.567, 8.204, 8.367], [1.594, 2.268, 5.893], [10.159, 4.002, 5.282], [4.715, 6.122, 5.39], [6.066, 3.047, 6.196], [7.213, 5.166, 12.635], [5.526, 0.752, 9.726], [0.318, 7.854, 7.801], [0.245, 6.421, 8.575], [1.619, 9.989, 10.544], [8.157, 9.908, 6.266], [9.859, 10.011, 12.444], [4.162, 3.597, 8.253], [9.642, 4.24, 13.634], [5.286, 7.002, 14.27], [7.372, 3.883, 5.672], [3.384, 2.216, 7.854], [7.768, 0.681, 8.408], [3.17, 9.232, 7.159], [5.41, 7.195, 6.4], [4.204, 3.973, 9.81], [6.721, 6.42, 10.419], [2.522, 10.005, 11.884], [5.585, 6.609, 7.915], [2.811, 0.039, 6.266], [1.831, 3.362, 12.502], [9.612, 7.793, 6.68], [8.996, 4.578, 7.556], [4.389, 8.449, 6.468], [5.712, 3.369, 7.768], [3.857, 6.615, 13.588], [4.105, 0.03, 22.452], [1.026, 6.845, 17.31], [5.578, 0.031, 21.067], [3.179, 0.18, 18.84], [2.813, 8.788, 22.824], [8.098, 7.03, 20.872], [3.037, 1.029, 16.918], [6.848, 8.837, 19.179], [8.005, 4.96, 14.829], [8.101, 3.53, 20.874], [1.911, 5.23, 19.188], [4.106, 3.531, 22.454], [6.69, 5.284, 21.358], [6.958, 6.912, 17.279], [0.365, 4.684, 17.77], [5.573, 7.032, 21.065], [0.006, 1.78, 22.875], [0.006, 8.782, 22.877], [7.057, 1.11, 15.487], [1.77, 3.401, 17.224], [8.06, 3.522, 18.608], [9.419, 9.911, 18.213], [6.482, 4.892, 19.079], [2.852, 0.032, 20.866], [5.253, 8.78, 22.88], [1.619, 8.871, 19.227], [9.357, 3.53, 22.455], [5.108, 8.14, 15.384], [1.439, 5.285, 21.353], [4.305, 1.705, 19.172], [8.6, 7.512, 12.049], [8.706, 6.874, 14.639], [1.443, 1.783, 21.351], [0.322, 7.034, 21.062], [5.958, 5.671, 15.031], [6.693, 1.781, 21.36], [1.705, 1.663, 19.215], [5.196, 1.618, 15.432], [5.615, 8.377, 17.302], [0.132, 6.952, 15.429], [5.577, 3.532, 21.068], [9.299, 5.238, 18.934], [1.442, 8.783, 21.35], [0.326, 0.032, 21.061], [0.004, 5.282, 22.877], [5.251, 5.282, 22.88], [6.473, 10.152, 16.973], [3.035, 3.206, 18.771], [9.355, 7.032, 22.454], [8.104, 0.025, 20.874], [9.933, 2.945, 18.209], [10.218, 8.862, 15.195], [7.579, 10.15, 14.302], [8.848, 8.83, 13.671], [2.85, 3.533, 20.87], [9.36, 0.029, 22.454], [8.064, 5.284, 22.828], [8.066, 1.783, 22.829], [7.662, 0.158, 18.592], [2.81, 5.287, 22.824], [2.906, 2.575, 14.772], [7.425, 4.173, 16.688], [6.691, 8.781, 21.358], [2.846, 7.041, 20.868], [0.325, 3.534, 21.062], [2.814, 1.784, 22.823], [4.102, 7.033, 22.453], [5.254, 1.781, 22.88], [2.608, 7.201, 18.678], [8.179, 1.545, 17.062], [8.064, 8.781, 22.83], [5.749, 5.202, 17.249], [9.831, 5.176, 16.102], [4.234, 6.493, 17.678], [7.032, 1.914, 19.311], [1.262, 6.507, 13.905], [4.004, 8.887, 18.402], [5.711, 3.793, 11.304], [7.112, 2.699, 10.229], [0.548, 4.822, 11.847], [0.26, 1.097, 16.924], [8.941, 7.53, 18.627], [7.748, 2.789, 14.336]]}, "structure_after_r2SCAN": {"cell_angstrom": [10.5, 10.5, 28.0], "elements": "O Si Si Si O O O Si O O O Si Si O Si O Si Si Si O Si O O Si O O O Si Si O O O O O Si O O Si O O Si O O O O Si O O Si O O O O Si O Si O O O Si Si O O Si O O O O O O O O Hf O O Hf O O O O Hf O O Hf Hf O Hf O O O Hf O Hf O O O O O Hf O Hf O O O Hf O O Hf O O Hf Hf O O Hf O O O O Hf Hf O O O O Hf O Hf O O Hf O O O Hf O O O Hf O Hf O O Hf O O O O O Ce O Ce Ac Ac O", "tags": "11100011111001000110111001011001110001011000001100101011000001110010000121212211121221122211111221212111221211112122221122111122221211222222112111111111111", "positions_angstrom": [[4.272, 2.714, 12.498], [2.323, 7.076, 12.795], [6.363, 7.406, 9.103], [1.159, 3.825, 5.908], [6.919, 7.622, 5.924], [6.469, 1.469, 6.145], [10.26, 4.258, 9.894], [9.153, 2.636, 13.683], [9.267, 2.126, 12.157], [3.996, 9.927, 11.303], [2.328, 0.849, 12.739], [8.874, 3.632, 6.234], [10.361, 4.846, 8.409], [4.047, 3.51, 16.936], [3.841, 4.795, 5.712], [1.033, 4.197, 7.495], [7.846, 0.888, 6.823], [7.061, 1.137, 9.786], [4.652, 9.902, 9.842], [4.77, 3.497, 5.313], [7.197, 6.649, 11.918], [10.043, 0.889, 10.079], [2.224, 8.689, 12.768], [8.081, 8.376, 6.808], [1.217, 0.791, 8.145], [9.955, 1.754, 14.7], [1.856, 8.238, 7.326], [3.593, 2.232, 15.926], [0.59, 10.424, 9.348], [8.982, 2.022, 6.527], [10.392, 9.069, 8.777], [1.866, 6.35, 11.426], [5.495, 8.541, 9.816], [6.165, 7.488, 12.898], [2.26, 1.358, 7.042], [3.602, 4.779, 7.311], [3.718, 9.927, 8.535], [9.251, 0.659, 11.463], [2.317, 4.683, 5.12], [7.722, 0.308, 11.013], [2.764, 2.389, 13.055], [7.567, 8.204, 8.367], [1.594, 2.268, 5.893], [10.159, 4.002, 5.282], [4.715, 6.122, 5.39], [6.066, 3.047, 6.196], [7.15, 5.13, 12.536], [5.499, 0.764, 9.726], [0.318, 7.854, 7.801], [0.245, 6.421, 8.575], [1.614, 9.974, 10.507], [8.157, 9.908, 6.266], [9.794, 9.992, 12.4], [4.162, 3.597, 8.253], [9.519, 4.241, 13.588], [5.132, 6.983, 14.087], [7.372, 3.883, 5.672], [3.384, 2.216, 7.854], [7.768, 0.681, 8.408], [3.17, 9.232, 7.159], [5.41, 7.195, 6.4], [4.198, 3.96, 9.815], [6.685, 6.38, 10.351], [2.485, 10.008, 11.858], [5.585, 6.609, 7.915], [2.811, 0.039, 6.266], [1.708, 3.391, 12.34], [9.612, 7.793, 6.68], [8.996, 4.578, 7.556], [4.389, 8.449, 6.468], [5.712, 3.369, 7.768], [3.775, 6.549, 13.286], [3.689, 0.033, 22.287], [0.737, 6.822, 17.152], [5.161, 0.034, 20.902], [2.875, 0.209, 18.709], [2.396, 8.79, 22.659], [7.681, 7.032, 20.708], [2.797, 1.058, 16.775], [6.42, 8.843, 18.992], [7.788, 4.937, 14.759], [7.684, 3.533, 20.709], [1.56, 5.219, 19.041], [3.689, 3.534, 22.29], [6.273, 5.286, 21.193], [6.619, 6.917, 17.074], [0.036, 4.638, 17.657], [5.156, 7.034, 20.9], [-0.41, 1.783, 22.71], [-0.411, 8.785, 22.712], [6.786, 1.073, 15.314], [1.452, 3.399, 17.073], [7.732, 3.528, 18.498], [9.021, 9.864, 18.099], [6.13, 4.918, 18.931], [2.436, 0.034, 20.701], [4.837, 8.782, 22.715], [1.236, 8.854, 19.064], [8.941, 3.533, 22.29], [4.829, 8.109, 15.179], [1.022, 5.288, 21.188], [3.973, 1.732, 19.072], [8.57, 7.458, 11.922], [8.516, 6.851, 14.474], [1.026, 1.785, 21.186], [-0.095, 7.037, 20.897], [5.752, 5.644, 14.846], [6.276, 1.784, 21.195], [1.373, 1.662, 19.042], [4.955, 1.697, 15.274], [5.263, 8.374, 17.131], [-0.073, 6.9, 15.283], [5.161, 3.534, 20.903], [8.99, 5.196, 18.845], [1.025, 8.786, 21.185], [-0.09, 0.035, 20.896], [-0.412, 5.285, 22.712], [4.834, 5.285, 22.716], [6.106, 10.152, 16.761], [2.694, 3.225, 18.622], [8.939, 7.034, 22.289], [7.687, 0.028, 20.709], [9.582, 2.913, 18.057], [10.046, 8.812, 15.062], [7.404, 10.128, 14.147], [8.687, 8.814, 13.557], [2.434, 3.536, 20.705], [8.944, 0.031, 22.289], [7.647, 5.286, 22.663], [7.65, 1.786, 22.664], [7.276, 0.148, 18.41], [2.394, 5.29, 22.659], [2.684, 2.673, 14.65], [7.109, 4.139, 16.566], [6.274, 8.784, 21.193], [2.429, 7.043, 20.703], [-0.092, 3.536, 20.897], [2.397, 1.787, 22.658], [3.686, 7.036, 22.288], [4.838, 1.784, 22.715], [2.27, 7.216, 18.524], [7.888, 1.47, 16.875], [7.647, 8.783, 22.666], [5.436, 5.212, 17.1], [9.505, 5.199, 16.016], [3.918, 6.491, 17.527], [6.675, 1.911, 19.136], [1.177, 6.48, 13.822], [3.607, 8.895, 18.176], [5.662, 3.747, 11.331], [7.077, 2.705, 10.217], [0.365, 4.869, 11.81], [-0.042, 1.001, 16.836], [8.588, 7.493, 18.482], [7.569, 2.786, 14.182]]}, "run_times": ["melt and quench of 2 cells with the learned potential PET-MAD, 64 runs (155 atoms): 1,849 to 4,348 s each on 4 vCPUs (AMD EPYC, Intel Xeon).", "r²SCAN relaxation, 128 runs (155 atoms): 403 to 8,822 s each on 16 vCPUs (AMD EPYC, Intel Xeon).", "HSE06 single point, 4 runs (155 atoms): 722 to 1,228 s each on 16 vCPUs (AMD EPYC, Intel Xeon)."]}